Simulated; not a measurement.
{"material": "amorphous SiO₂/largely crystalline HfO₂ with an oxide layer of Nb, at 10.9×10¹⁴ cations/cm²", "family": "thinner and thicker dipole layers between amorphous silica and largely crystalline hafnia", "design": {"dopant": "Nb", "codopant": null, "share": 50, "cations": 12}, "added_cations_1e14_per_cm2": {"Nb": 10.88}, "method": "Learned potentials made this structure. NEP89 quenched the two films, and PET-MAD relaxed them, and then, with every mass set to 25 u, melted the middle of the stack at 5000 K, held it at 3200 K for 4.5 ps, cooled it to 1400 K in 9 ps and then to 100 K, and relaxed it. r²SCAN at 500 eV (PAW, Γ point, dipole correction) then relaxed it for up to 12 steps, towards 0.12 eV/Å. Atoms tagged 0 stayed where the potentials put them, and those tagged 2 moved as one body. The undoped stacks' and crystalline oxides' values were calculated beforehand in the DFT code, with the same PAW files. A threshold shift is the vacuum step of a blank, which is the same stack with a layer of HfO₂, less this stack's. The blank's layer has as many cations as this one. What HSE06 adds to the blank is taken from a blank with eight. No cell was tested for whether bonds still join the silica to the hafnia.", "check_against_measurements": "At this dose the method failed its check. With La, Al and Y, mean shifts from the blank were 0.37 V off, where predicting no shift gives 0.29, though the three came out in the measured order. From the stack with no layer, which wasn't the check's zero, they were 0.20 V off. The measured values were interpolated or scaled from other doses, and the other elements and quantities are unchecked at this one. No measured shift was compared for Nb.", "limits": "There is no silicon channel, gate metal or fixed charge, and the layer was put at the interface by hand. The potentials have no explicit long-range electrostatics. PET-MAD's energies favour large dipoles more than r²SCAN's do, so it probably exaggerates differences between layers. The slab's free faces can set its gap. The melt's height is fixed by an assumed volume for each oxide, which the added thickness mostly repeats.", "note": "This is one small glass. Its step scatters from glass to glass by 0.6 to 1.2 V, depending on the layer, so only the mean of many is a prediction. A state's shares are as the DFT code divides it among the atoms, and another division would give other shares.", "zero_of_the_shifts": "The blank only adds HfO₂ to HfO₂, which should shift nothing, yet its vacuum step lies 0.41 ± 0.05 V from that of the stack with no layer, for an unknown cause. So the zero of these shifts is unsure by about that much, and those from the blank were mostly more negative than the measured ones.", "threshold_shift_of_all_cells_V": {"mean": -0.447, "standard_error": 0.063, "cells": 127, "mean_from_the_stack_with_no_layer": -0.03}, "r2SCAN": {"vacuum_step_hafnia_less_silica_eV": -2.22, "slab_gap_eV": 3.314, "highest_filled_state_shares": {"Si": 0.0, "O": 0.96, "Hf": 0.01, "Nb": 0.03}, "lowest_empty_state_shares": {"Si": 0.0, "O": 0.31, "Hf": 0.07, "Nb": 0.62}, "threshold_shift_V": 0.615, "largest_force_left_eV_per_angstrom": 0.06, "dopants": {"Nb": {"effective_coordination_number": 4.91, "oxygen_bond_angstrom": 1.93, "share_of_its_oxygens_on_Si": 0.23, "share_of_its_oxygens_on_Hf": 0.54}}, "Si_O_Si_bridges": 41, "oxygens_on_one_Si": 14, "O_O_bonds": 0}, "structure_from_the_learned_potentials": {"cell_angstrom": [10.5, 10.5, 31.0], "elements": "Si Si Si O Si O Si O O O O Si Si Si Si O O Si O Si Si O O Si O Si O O Si O O Si O Si O Si Si O Si Si Si O O O O O O O O Si O O O O Si O O O O O O O O O O O O O O O O O O Hf Hf O O O O O O O O O Hf O O O O O O O O Hf O O O Hf O Hf O O Hf O Hf Hf Hf O O O Hf O O Hf Hf O O Hf O O Hf Hf O O O Hf Hf O O Hf Hf O Hf O O O O Hf Hf O O Hf O O O Nb O O O O O Nb O O O O O O O O O O O Nb Nb Nb O O Nb O O O Nb O O Nb Nb O Nb O Nb Nb O O O O", "tags": "101111000111011101011101101001101000010001110000010101001001000001010111211112112111222122212111221211221122222222112222112121111211212112121221111111111111111111111111111111111111111111", "positions_angstrom": [[3.516, 5.764, 10.748], [4.583, 10.281, 5.973], [5.71, 7.379, 10.993], [1.195, 0.589, 11.243], [1.861, 9.922, 10.28], [8.258, 3.817, 9.942], [7.96, 3.932, 8.359], [3.571, 0.845, 5.215], [2.392, 4.998, 7.477], [3.498, 1.05, 12.578], [5.842, 6.973, 9.456], [8.513, 7.502, 12.013], [2.43, 1.911, 5.732], [1.545, 1.678, 17.154], [4.462, 3.105, 10.238], [2.885, 0.302, 9.39], [4.439, 0.126, 7.576], [2.242, 1.713, 11.764], [9.932, 1.533, 7.231], [8.434, 2.673, 13.636], [9.247, 2.663, 10.549], [2.252, 5.047, 11.389], [4.771, 2.489, 8.754], [1.004, 4.069, 11.684], [5.379, 2.744, 11.492], [3.667, 1.329, 8.378], [3.076, 6.715, 9.542], [2.744, 3.464, 5.304], [8.448, 7.494, 6.53], [7.07, 6.89, 11.676], [5.901, 0.502, 12.691], [3.612, 7.319, 6.26], [6.866, 3.16, 13.704], [7.721, 10.218, 5.791], [0.664, 5.128, 5.611], [2.115, 6.365, 8.308], [6.062, 6.389, 7.998], [8.865, 2.43, 12.093], [2.249, 4.91, 5.852], [8.604, 1.15, 8.085], [9.87, 1.815, 5.628], [1.494, 2.827, 12.646], [0.728, 9.041, 9.503], [9.389, 7.534, 10.625], [9.361, 3.34, 5.29], [0.924, 1.578, 5.163], [7.606, 2.42, 7.9], [9.434, 7.773, 7.808], [8.337, 8.736, 5.489], [10.249, 7.726, 9.24], [4.711, 6.505, 7.138], [2.432, 2.894, 16.6], [7.852, 10.403, 7.404], [8.29, 9.054, 12.527], [9.651, 4.77, 6.034], [9.295, 4.494, 7.606], [0.647, 6.401, 8.986], [6.132, 10.405, 5.446], [3.072, 6.178, 5.204], [4.804, 1.473, 18.568], [4.128, 8.732, 5.674], [7.008, 7.414, 7.224], [8.808, 6.131, 5.699], [6.715, 4.896, 7.988], [2.352, 7.602, 7.27], [2.791, 9.102, 11.332], [8.712, 0.802, 5.048], [4.469, 4.676, 10.029], [2.51, 1.845, 7.359], [9.051, 1.267, 9.667], [5.4, 8.95, 11.132], [2.952, 2.562, 10.55], [8.618, 1.653, 25.879], [5.856, 8.687, 20.653], [8.447, 10.455, 21.808], [9.796, 6.914, 20.438], [2.018, 7.784, 16.203], [8.587, 3.404, 23.924], [0.4, 5.086, 18.825], [2.847, 5.517, 17.392], [0.933, 8.639, 25.952], [6.989, 10.49, 20.336], [4.501, 5.045, 22.259], [5.092, 3.506, 16.53], [4.742, 5.142, 24.408], [8.621, 8.646, 25.888], [8.585, 10.393, 23.932], [3.946, 3.486, 14.027], [5.862, 3.395, 24.112], [3.372, 1.646, 25.89], [8.59, 6.904, 23.923], [4.414, 1.618, 22.192], [0.617, 6.898, 24.123], [2.922, 3.37, 21.884], [6.698, 3.351, 20.259], [2.015, 5.263, 22.139], [3.373, 8.637, 25.879], [7.331, 6.895, 25.505], [1.884, 1.453, 21.705], [9.998, 5.15, 24.41], [2.469, 0.337, 17.016], [4.829, 6.868, 20.58], [7.326, 3.399, 25.505], [3.338, 6.875, 23.93], [8.478, 6.932, 21.892], [3.047, 10.272, 21.782], [9.998, 8.645, 24.421], [3.332, 10.398, 23.934], [3.333, 3.386, 23.925], [3.371, 5.133, 25.885], [9.998, 1.647, 24.417], [0.931, 1.648, 25.947], [0.928, 5.147, 25.942], [7.329, 10.397, 25.513], [0.983, 6.52, 17.456], [6.349, 7.236, 16.677], [0.61, 3.397, 24.126], [2.082, 10.393, 25.522], [6.182, 8.643, 25.936], [0.611, 10.394, 24.139], [3.204, 6.926, 21.849], [9.108, 0.431, 16.111], [6.177, 5.146, 25.934], [1.935, 8.602, 22.008], [8.618, 5.154, 25.875], [0.585, 8.662, 20.299], [5.678, 1.583, 20.555], [9.339, 2.901, 20.13], [2.184, 9.893, 19.818], [2.081, 6.889, 25.515], [8.248, 3.367, 21.746], [4.524, 10.225, 20.327], [4.741, 1.647, 24.414], [7.245, 8.554, 22.027], [6.179, 1.652, 25.938], [9.708, 1.68, 22.289], [9.699, 5.071, 22.193], [4.749, 8.641, 24.412], [3.67, 10.076, 18.359], [5.857, 10.396, 24.128], [7.177, 1.686, 22.089], [2.082, 3.393, 25.513], [5.863, 6.891, 24.114], [4.177, 3.499, 20.322], [1.198, 1.799, 18.763], [0.318, 1.787, 20.403], [3.039, 9.301, 13.951], [9.977, 10.474, 20.357], [4.022, 8.085, 18.082], [8.886, 6.702, 13.38], [1.198, 3.533, 20.782], [4.655, 6.495, 17.259], [9.727, 8.709, 22.249], [10.11, 6.178, 16.052], [9.269, 3.812, 14.431], [8.376, 1.137, 14.248], [0.254, 3.293, 10.444], [1.598, 4.903, 14.831], [5.597, 8.756, 13.722], [0.112, 1.622, 16.467], [10.461, 4.981, 12.424], [8.706, 9.712, 17.666], [4.479, 8.676, 22.323], [5.232, 2.334, 13.389], [7.078, 8.809, 17.486], [7.078, 9.844, 13.722], [10.472, 9.707, 15.132], [4.46, 6.613, 11.736], [5.493, 4.923, 20.444], [7.526, 1.713, 16.86], [7.012, 7.974, 19.19], [5.299, 1.19, 15.05], [3.147, 4.377, 15.619], [5.662, 9.997, 17.434], [4.352, 5.912, 15.486], [4.232, 9.66, 12.521], [5.698, 1.838, 16.815], [0.473, 8.126, 18.421], [1.424, 8.622, 14.716], [7.586, 9.468, 15.47], [0.61, 5.406, 20.609], [10.154, 5.574, 14.244], [5.458, 5.376, 18.616], [7.174, 5.39, 21.503], [0.86, 7.224, 13.72], [1.885, 6.818, 20.227]]}, "structure_after_r2SCAN": {"cell_angstrom": [10.5, 10.5, 31.0], "elements": "Si Si Si O Si O Si O O O O Si Si Si Si O O Si O Si Si O O Si O Si O O Si O O Si O Si O Si Si O Si Si Si O O O O O O O O Si O O O O Si O O O O O O O O O O O O O O O O O O Hf Hf O O O O O O O O O Hf O O O O O O O O Hf O O O Hf O Hf O O Hf O Hf Hf Hf O O O Hf O O Hf Hf O O Hf O O Hf Hf O O O Hf Hf O O Hf Hf O Hf O O O O Hf Hf O O Hf O O O Nb O O O O O Nb O O O O O O O O O O O Nb Nb Nb O O Nb O O O Nb O O Nb Nb O Nb O Nb Nb O O O O", "tags": "101111000111011101011101101001101000010001110000010101001001000001010111211112112111222122212111221211221122222222112222112121111211212112121221111111111111111111111111111111111111111111", "positions_angstrom": [[3.538, 5.762, 10.751], [4.583, 10.281, 5.973], [5.733, 7.376, 10.991], [1.214, 0.575, 11.255], [1.875, 9.915, 10.285], [8.267, 3.825, 9.943], [7.96, 3.932, 8.359], [3.571, 0.845, 5.215], [2.392, 4.998, 7.477], [3.52, 1.02, 12.593], [5.854, 6.964, 9.461], [8.538, 7.488, 12.007], [2.43, 1.911, 5.732], [1.642, 1.631, 17.265], [4.475, 3.097, 10.244], [2.895, 0.299, 9.397], [4.439, 0.126, 7.576], [2.268, 1.691, 11.775], [9.932, 1.533, 7.231], [8.468, 2.672, 13.642], [9.264, 2.68, 10.546], [2.299, 5.03, 11.424], [4.771, 2.489, 8.754], [1.047, 4.057, 11.712], [5.386, 2.724, 11.505], [3.667, 1.329, 8.378], [3.078, 6.7, 9.545], [2.744, 3.464, 5.304], [8.448, 7.494, 6.53], [7.084, 6.895, 11.691], [5.93, 0.487, 12.688], [3.612, 7.319, 6.26], [6.895, 3.139, 13.712], [7.721, 10.218, 5.791], [0.664, 5.128, 5.611], [2.115, 6.365, 8.308], [6.062, 6.389, 7.998], [8.895, 2.455, 12.097], [2.249, 4.91, 5.852], [8.604, 1.15, 8.085], [9.87, 1.815, 5.628], [1.524, 2.804, 12.661], [0.744, 9.02, 9.521], [9.404, 7.496, 10.619], [9.361, 3.34, 5.29], [0.924, 1.578, 5.163], [7.606, 2.42, 7.9], [9.434, 7.773, 7.808], [8.337, 8.736, 5.489], [10.256, 7.715, 9.233], [4.711, 6.505, 7.138], [2.462, 2.886, 16.698], [7.852, 10.403, 7.404], [8.353, 9.05, 12.5], [9.651, 4.77, 6.034], [9.295, 4.494, 7.606], [0.649, 6.39, 8.983], [6.132, 10.405, 5.446], [3.072, 6.178, 5.204], [4.979, 1.37, 18.676], [4.128, 8.732, 5.674], [7.008, 7.414, 7.224], [8.808, 6.131, 5.699], [6.715, 4.896, 7.988], [2.352, 7.602, 7.27], [2.818, 9.1, 11.339], [8.712, 0.802, 5.048], [4.498, 4.671, 10.053], [2.51, 1.845, 7.359], [9.064, 1.286, 9.667], [5.428, 8.955, 11.105], [2.967, 2.552, 10.566], [8.776, 1.52, 25.997], [6.011, 8.566, 20.713], [8.602, 10.319, 21.919], [9.966, 6.781, 20.56], [2.073, 7.8, 16.29], [8.746, 3.27, 24.042], [0.598, 5.006, 18.91], [2.963, 5.497, 17.48], [1.091, 8.506, 26.07], [7.149, 10.372, 20.454], [4.682, 4.915, 22.378], [5.135, 3.422, 16.631], [4.9, 5.008, 24.527], [8.78, 8.512, 26.006], [8.743, 10.259, 24.05], [3.959, 3.432, 14.085], [6.02, 3.261, 24.23], [3.53, 1.512, 26.009], [8.749, 6.77, 24.041], [4.578, 1.494, 22.292], [0.776, 6.764, 24.241], [3.102, 3.258, 21.992], [6.851, 3.225, 20.396], [2.185, 5.144, 22.247], [3.532, 8.503, 25.997], [7.49, 6.761, 25.623], [2.043, 1.327, 21.827], [10.156, 5.016, 24.528], [2.615, 0.322, 17.117], [4.977, 6.746, 20.698], [7.484, 3.265, 25.623], [3.497, 6.741, 24.049], [8.658, 6.79, 22.015], [3.221, 10.144, 21.887], [10.156, 8.511, 24.54], [3.49, 10.265, 24.052], [3.491, 3.252, 24.043], [3.53, 4.999, 26.003], [10.157, 1.513, 24.535], [1.089, 1.514, 26.065], [1.087, 5.014, 26.061], [7.488, 10.263, 25.631], [1.075, 6.446, 17.468], [6.41, 7.177, 16.66], [0.768, 3.263, 24.244], [2.241, 10.259, 25.64], [6.341, 8.509, 26.054], [0.769, 10.261, 24.257], [3.362, 6.814, 21.967], [9.189, 0.402, 16.1], [6.335, 5.012, 26.052], [2.097, 8.493, 22.131], [8.777, 5.02, 25.994], [0.745, 8.538, 20.406], [5.852, 1.455, 20.649], [9.517, 2.79, 20.265], [2.322, 9.794, 19.929], [2.24, 6.755, 25.634], [8.408, 3.244, 21.859], [4.677, 10.096, 20.403], [4.899, 1.513, 24.533], [7.419, 8.395, 22.063], [6.337, 1.518, 26.056], [9.874, 1.543, 22.41], [9.865, 4.934, 22.311], [4.908, 8.507, 24.53], [3.799, 9.991, 18.442], [6.015, 10.262, 24.246], [7.349, 1.555, 22.204], [2.24, 3.259, 25.632], [6.022, 6.758, 24.232], [4.317, 3.42, 20.407], [1.327, 1.704, 18.883], [0.491, 1.652, 20.543], [3.135, 9.243, 13.972], [10.123, 10.346, 20.475], [4.164, 8.001, 18.174], [8.918, 6.686, 13.378], [1.382, 3.411, 20.893], [4.774, 6.393, 17.354], [9.893, 8.575, 22.373], [10.129, 6.151, 16.115], [9.287, 3.807, 14.462], [8.448, 1.136, 14.25], [0.267, 3.326, 10.468], [1.646, 4.926, 14.951], [5.681, 8.723, 13.673], [0.192, 1.534, 16.61], [10.552, 4.976, 12.511], [8.772, 9.64, 17.627], [4.65, 8.569, 22.432], [5.262, 2.307, 13.402], [7.124, 8.776, 17.425], [7.137, 9.834, 13.697], [10.581, 9.731, 15.124], [4.472, 6.634, 11.736], [5.653, 4.817, 20.533], [7.595, 1.677, 16.867], [7.046, 7.967, 19.139], [5.361, 1.17, 15.054], [3.203, 4.333, 15.671], [5.698, 9.971, 17.342], [4.451, 5.824, 15.571], [4.272, 9.642, 12.506], [5.772, 1.757, 16.851], [0.58, 7.979, 18.542], [1.516, 8.606, 14.762], [7.647, 9.434, 15.437], [0.789, 5.279, 20.695], [10.165, 5.577, 14.294], [5.625, 5.287, 18.714], [7.34, 5.29, 21.574], [0.89, 7.221, 13.796], [2.053, 6.72, 20.362]]}, "run_times": ["melt and quench of 2 cells with the learned potential PET-MAD, 64 runs (186 atoms): 3,165 to 6,610 s each on 4 vCPUs (AMD EPYC, Intel Xeon).", "r²SCAN relaxation, 128 runs (186 atoms): 113 to 1,153 s each on 16 vCPUs (AMD EPYC, Intel Xeon).", "HSE06 single point, 4 runs (186 atoms): 591 to 1,228 s each on 16 vCPUs (AMD EPYC, Intel Xeon)."]}